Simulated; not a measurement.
{"formula": "CaMg(AsO4)F", "space_group": "C2/c", "property": "electric field gradients and quadrupole couplings", "method": {"name": "r²SCAN", "program": "dft", "known_error": "In our tests on 74 crystals, 83 quadrupole couplings of various elements lay typically 10% from the measured ones, and within 25% four times in five, though small ones can be far off."}, "notes": ["The gradients are for atoms at rest. Vzz is the tensor's principal value of largest size. A coupling is the size of eQVzz/h, for the isotope's tabulated quadrupole moment Q (Stone, IAEA, INDC(NDS)-0833, 2021). A site's number counts its element's sites in the structure's order.", "The remaining notes are on the crystal's structure and ground state.", "The gap in r²SCAN is typically 20 to 30% too narrow, by our tests."], "caution": "Some of these results are doubtful; see the notes after them.", "values": {"sites": {"Ca": {"Vzz_1e21_V_per_m2": 4.82, "asymmetry": 0.27, "isotope": "43Ca", "quadrupole_coupling_size_MHz": 4.75, "highest_NQR_line_MHz": 1.01}, "Mg": {"Vzz_1e21_V_per_m2": -1.3, "asymmetry": 0.61, "isotope": "25Mg", "quadrupole_coupling_size_MHz": 6.26, "highest_NQR_line_MHz": 1.77}, "As": {"Vzz_1e21_V_per_m2": 1.35, "asymmetry": 0.9, "Vzz_axis": "at 54° to its shortest bond (to O)", "isotope": "75As", "quadrupole_coupling_size_MHz": 10.2, "highest_NQR_line_MHz": 5.74}, "O1": {"Vzz_1e21_V_per_m2": 12.4, "asymmetry": 0.04, "isotope": "17O", "quadrupole_coupling_size_MHz": 7.7, "highest_NQR_line_MHz": 2.31}, "O2": {"Vzz_1e21_V_per_m2": 12.2, "asymmetry": 0.03, "isotope": "17O", "quadrupole_coupling_size_MHz": 7.55, "highest_NQR_line_MHz": 2.26}, "F": {"Vzz_1e21_V_per_m2": -3.59, "asymmetry": 0.6}}}, "structure": {"cell": {"a": 6.698, "b": 8.944, "c": 7.066, "beta": 113.42}, "sites": [["Ca", "4e", 0, 0.3322, 0.25], ["Mg", "4a", 0, 0, 0], ["As", "4e", 0, 0.6787, 0.25], ["O", "8f", 0.1133, 0.2151, 0.6203], ["O", "8f", 0.179, 0.4379, 0.9231], ["F", "4e", 0, 0.0818, 0.25]], "relaxed_in": "r²SCAN", "starting_structure": "a measured one from the Crystallography Open Database"}, "ground_state": {"method": "r²SCAN", "program": "dft", "energy_above_hull_meV_per_atom": 0, "magnetic_order": "none"}, "notes_on_the_results": {"notes": ["By Löwdin's projections, As's p orbital along the axis of Vzz holds 0.67 electrons, and the two across it 0.67 each on average. These counts move charge from anions to cations, so they compare only between sites with like neighbours, and to about 0.03 electron. So small an imbalance says little about the gradient.", "Where the asymmetry is near 1, Vzz's sign and axis say little."]}, "run_times": {"this_property": ["r²SCAN single point with electric field gradients (16 atoms, 245 k-points): 4 s on 16 vCPUs (AMD EPYC).", "r²SCAN single point (16 atoms, 245 k-points): 5 s on 16 vCPUs (AMD EPYC).", "Together these used 2.4 vCPU-minutes."]}}